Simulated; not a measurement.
{"formula": "Rb2MgF4", "space_group": "I4/mmm", "property": "surface energy and band edges", "of": {"face": "(1 1 6)", "termination": "RbF, with half a plane of F at 0.68 Å and Mg at 1.58 Å beneath it as cut"}, "method": {"name": "r²SCAN on a slab, with HSE06 for the band edges that are marked so", "program": "dft", "known_error": "In our tests on ten faces, ionisation energies were on average 0.4 eV off in HSE06 and 0.8 in r²SCAN, and up to 1.1 and 1.7 too low (MgO), and seven faces' affinities 0.3 and 0.4 eV off on average, and up to 0.9 and 1.2; the surface energy is untested."}, "notes": ["The band edges are the crystal's own, and leave out the face's states in the gap.", "The cut isn't flat, but goes round some atoms.", "The cut breaks 22.2 Rb–F (2.85 to 2.88 Å) and 3.2 Mg–F (2.03 Å) bonds per nm², for the two new faces together.", "The slab is bare and stoichiometric. A learned potential (PET-OMat) chose its cut and starting positions, from which r²SCAN relaxed it, with its middle held. A reconstruction may have been missed.", "The remaining notes are on the crystal's structure and ground state.", "The gap of a halide in r²SCAN is typically 25 to 35% too narrow, by our tests."], "caution": "Some of these results are doubtful; see the notes after them.", "structure": {"cell": {"a": 4.052, "c": 13.791}, "sites": [["Rb", "4e", 0, 0, 0.3513], ["Mg", "2a", 0, 0, 0], ["F", "4c", 0, 0.5, 0], ["F", "4e", 0, 0, 0.1446]], "relaxed_in": "r²SCAN", "starting_structure": "a calculated one from the Materials Project", "slab": {"atoms": 63, "thickness_A": 16.1, "surface_cell": {"a": 5.73, "b": 11.02, "gamma": 90.0}}}, "values": {"surface_energy_J_per_m2": 0.45, "ionisation_energy_eV": 7.04, "electron_affinity_eV": -0.26, "ionisation_energy_hse06_eV": 8.13, "electron_affinity_hse06_eV": -0.48, "filled_surface_states_above_valence_top_eV": 0.53, "tensile_surface_stress_averaged_over_directions_N_per_m": 0.1, "outer_atoms_move_out_from_slab_middle_A": {"F": -0.11, "Rb": 0.01}}, "ground_state": {"method": "r²SCAN", "program": "dft", "energy_above_hull_meV_per_atom": 0, "magnetic_order": "none"}, "notes_on_the_results": {"notes": ["The slab's lowest empty level lies 0.7 eV below the crystal's conduction band. It isn't counted as a state of the face, since it is bound by under 0.7 eV, if at all, and so probably spreads into the vacuum.", "The gap is wider than any in our tests, so the band edges may be off by more than in those."]}, "run_times": {"this_property": ["The learned potential PET-OMat, first guess at the structure, which DFT may not use (7 atoms): 12 s on 4 vCPUs (AMD EPYC).", "The learned potential PET-OMat, screening and relaxations of candidate slabs, 3 runs (at most 128 atoms): from 48 s (1 face) to 5.2 min (13 faces) on 16 vCPUs (AMD EPYC), summing to 7.6 min.", "r²SCAN relaxation in a fixed cell, 2 runs (16 k-points, cell with vacuum, 2 steps): 8 s (14 atoms) and 10 s (21 atoms) on 4 vCPUs (AMD EPYC).", "r²SCAN relaxation in a fixed cell, 4 runs (cell with vacuum): from 21 s (42 atoms, 8 k-points, 4 steps) to 40 s (63 atoms, 6 k-points, 5 steps) on 16 vCPUs (AMD EPYC), summing to 1.9 min.", "r²SCAN single point, 8 runs: from 6 s (7 atoms, 100 k-points) to 49 s (42 atoms, 10 k-points, cell with vacuum) on 4 vCPUs (AMD EPYC), summing to 2.2 min.", "r²SCAN single point, 4 runs (cell with vacuum): from 20 s (42 atoms, 6 k-points) to 27 s (63 atoms, 8 k-points) on 16 vCPUs (AMD EPYC), summing to 93 s.", "r²SCAN single point with band energies, 3 runs (cell with vacuum): from 8 s (21 atoms, 25 k-points, bands at 23 k-points) to 61 s (63 atoms, 8 k-points, bands at 18 k-points) on 16 vCPUs (AMD EPYC), summing to 1.8 min.", "r²SCAN single point with band energies (7 atoms, 75 k-points, bands at 1 k-point): 4 s on 4 vCPUs (AMD EPYC).", "HSE06 single point with band energies (7 atoms, 75 k-points, bands at 3 k-points): 9 s on 16 vCPUs (AMD EPYC).", "HSE06 single point, 3 runs (cell with vacuum): from 9 s (14 atoms, 9 k-points) to 78 s (42 atoms, 6 k-points) on 16 vCPUs (AMD EPYC), summing to 1.8 min.", "Together these used 4.1 vCPU-hours.", "These runs were for 3 cuts of its faces together."]}}